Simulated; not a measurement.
{"property": "formation energy and charge levels of a defect in a 2D semiconductor or insulator", "host": "monolayer WSi₂N₄ (MoSi₂N₄ type (α₁))", "formula": "WSi2N4", "defect": "Si on a site of W", "symbol": "Si_W", "series": ["Atoms on a site of W, in monolayer WSi₂N₄, with what is put in changing", "Monolayers with Si on the site of a cation, with the host changing"], "method": "Plane-wave PAW DFT in our DFT code, on a free-standing monolayer that repeats only in its plane, with no symmetry and no vibrations. r²SCAN+rVV10 made 68 rough relaxations in a cell of 112 sites at one k-point, from different sites, remade bonds, random moves and net spins, and from the lowest neutral shapes among 120 relaxations in the learned potential PET-MAD and in another. r²SCAN+rVV10 relaxed the lowest few at each charge in the main cell of 252 sites at Γ, and HSE06, which has no dispersion here, relaxed the lowest few of those, and each charge's shape at the next. r²SCAN+rVV10 also tried HSE06's lowest. rev-vdW-DF2 relaxed only r²SCAN+rVV10's lowest, or failing that HSE06's. Each of these three functionals has its own lattice, which is held. Forces were brought under 0.025 eV/Å. The charges from −2 to +2 were tried. The screened hybrid is a single point on HSE06's structure. It is r²SCAN with a share of exact exchange that follows the sheet's calculated screening, from 11% at short range to 100% at long range. Spin–orbit coupling is only in the values that name it, which are single points with any moment along the normal. Each listed charge's lowest state in the main cell was tested by our DFT code's search for lower electronic states. A charged cell is corrected to a lone defect by our own form of the dielectric-slab correction (after Komsa and others, Phys. Rev. X 4, 031044), with r²SCAN+rVV10's static polarisabilities and the far atoms' potentials.", "lab_check_and_known_error": "This kind missed its lab check for levels, sites and ionisation energies, and passed it for the type of doping. The levels were measured by tunnelling in Mo and W dichalcogenides on substrates, while these sheets are free, and are themselves uncertain by 0.1 to 0.35 eV. With spin–orbit shifts added, HSE06's one-electron levels missed 21 measured depths by 0.30 eV on average (14% of the gap, against a mark of 10%), mostly by being shallower, and ordered 87% of clearly different pairs rightly. Its charge transition levels missed 12 by 0.29 eV (15%), the screened hybrid's by 0.27 (14%), and both ordered only 55% rightly. HSE06 had the measured type of doping in 24 of 26 cases, and the site, shape or spin in 10 of 14, some of them measured on thicker crystals, and two hosts' ionisation energies missed by 3% on average. Before doubtful measurements were set aside those were 25 of 29, 10 of 15 and, for three hosts, 6%. No formation energy was checked against a measurement. In r²SCAN+rVV10, and mostly in Mo and W dichalcogenides, a cell about twice as large moved formation energies and levels by 0.02 eV on average (under 1% of the mean energy or gap), though a shallow carrier's can move by 0.2. In that functional VASP repeated 49 formation energies to 0.02 eV on average (0.7% of their mean size), and 99 levels to under 0.01 eV (0.3% of the gap). In 59 cases from across this kind, a search with three times the starts found an HSE06 state that was over 0.1 eV lower (4% of a typical gap) at 10 of 195 charges, by up to 0.85 eV, though at none in a Mo or W dichalcogenide.", "definitions": "A defect counts as named while its guests stay near their sites and no other atom leaves its own by most of a bond. Other defects of the same atoms, such as swaps, weren't searched in full. Charge transition levels are thermodynamic, between the lowest shapes and spins found at each charge, and include the weakly screened energy of charging a sheet in vacuum. Of the band gaps, only the screened hybrid's and G₀W₀'s have that energy too, so a level just beyond another method's edge (a negative depth) can be inside a free sheet's gap. The screened hybrid's depths can be a few tenths of an eV too large, as its gap is mostly wider than G₀W₀'s and lacks spin–orbit coupling. A substrate or a dielectric would narrow the gap, and make donors and acceptors shallower. A carrier spreads over the cell if its mean weight on the outer half of the atoms is over 60% of that on all. A charge that is only such a carrier isn't counted, and a method that doesn't hold a charge has no value for its levels. A defect that is positive at mid-gap acts as a donor, and one that is negative as an acceptor, while a neutral one may still be a deep trap. There two charges are given where a level lies within 0.1 eV, and a neutral defect's spread carrier counts as given up. The screening length is 2π times the in-plane polarisability. One-electron levels are Kohn–Sham eigenvalues above that method's valence band, aligned by the far atoms with no charge correction. They're among the ten bands on either side of the last filled one, less those that spread over the cell. Without spin or spin–orbit coupling each holds two electrons. HSE06's solid reservoirs have r²SCAN+rVV10's cells, which are scaled to its own minimum unless they hold layers, chains or molecules. In a limit that is rich in one of the host's elements, the monolayer sets the other's, and no further compound is considered. A method in which the monolayer is unstable against its elements has no such limits. Heights count from the bent sheet, and nearest atoms are in Å from the defect's middle, with z along the normal. Moments are Hirshfeld's. A small v is a vacancy.", "notes": ["Si_W(0) has opposed moments in HSE06, which favours them, so it may be a broken-symmetry stand-in for the true spin state. Its largest moment is 0.3 μB there, and 0.0 in r²SCAN+rVV10, where a search found a state only 13 meV lower, probably with moments.", "At the charge +2, HSE06 didn't hold a further hole at the defect.", "In HSE06 the charge +1 is stable over less than 0.15 eV, which is within the method's error."], "host_values": {"lattice_constants_Å": {"HSE06": [2.889], "r²SCAN+rVV10": [2.892], "rev-vdW-DF2": [2.907]}, "bonds_in_HSE06_Å": {"Si–N": [1.73, 1.74], "W–N": [2.08]}, "band_gap_eV": {"HSE06": 2.64, "screened hybrid": 3.26, "r²SCAN+rVV10": 2.24, "rev-vdW-DF2": 2.08, "r²SCAN+rVV10 with spin–orbit coupling": 2.23, "G₀W₀ from r²SCAN, on HSE06's structure": 3.07}, "valence_band_from_the_vacuum_eV": {"HSE06": -5.48, "screened hybrid": -5.79, "r²SCAN+rVV10": -5.22, "rev-vdW-DF2": -5.35, "r²SCAN+rVV10 with spin–orbit coupling": -5.22}, "static_screening_length_in_r²SCAN+rVV10_Å": 46.8, "formation_energy_eV_per_formula_unit": {"HSE06": -7.08, "r²SCAN+rVV10": -7.95, "rev-vdW-DF2": -7.24}}, "formation_energy_when_neutral_eV": {"from diamond-structure Si and bcc W": {"HSE06": 4.7, "r²SCAN+rVV10": 4.61, "rev-vdW-DF2": 4.47}}, "charge_with_the_Fermi_level_at_mid_gap": {"HSE06": "-1", "screened hybrid": "-1", "r²SCAN+rVV10": "-1", "rev-vdW-DF2": "-1"}, "charges_stable_within_the_gap": {"HSE06": [1, 0, -1, -2], "screened hybrid": [1, 0, -1, -2]}, "charge_transition_levels": [{"transition": "(+1/0)", "from_the_vacuum_eV": {"HSE06": -5.4, "screened hybrid": -5.36, "r²SCAN+rVV10": -5.32, "rev-vdW-DF2": -5.59, "r²SCAN+rVV10 with spin–orbit coupling": -5.28}, "above_the_valence_band_eV": {"HSE06": 0.08, "screened hybrid": 0.43, "r²SCAN+rVV10": -0.1, "rev-vdW-DF2": -0.24, "r²SCAN+rVV10 with spin–orbit coupling": -0.06}, "below_the_conduction_band_eV": {"HSE06": 2.56, "screened hybrid": 2.83, "r²SCAN+rVV10": 2.34, "rev-vdW-DF2": 2.32, "r²SCAN+rVV10 with spin–orbit coupling": 2.29}}, {"transition": "(0/-1)", "from_the_vacuum_eV": {"HSE06": -4.44, "screened hybrid": -4.39, "r²SCAN+rVV10": -4.42, "rev-vdW-DF2": -4.56, "r²SCAN+rVV10 with spin–orbit coupling": -4.41}, "above_the_valence_band_eV": {"HSE06": 1.04, "screened hybrid": 1.4, "r²SCAN+rVV10": 0.8, "rev-vdW-DF2": 0.78, "r²SCAN+rVV10 with spin–orbit coupling": 0.81}, "below_the_conduction_band_eV": {"HSE06": 1.6, "screened hybrid": 1.86, "r²SCAN+rVV10": 1.44, "rev-vdW-DF2": 1.3, "r²SCAN+rVV10 with spin–orbit coupling": 1.42}}, {"transition": "(-1/-2)", "from_the_vacuum_eV": {"HSE06": -3.54, "screened hybrid": -3.48, "r²SCAN+rVV10": -3.42, "rev-vdW-DF2": -3.62, "r²SCAN+rVV10 with spin–orbit coupling": -3.42}, "above_the_valence_band_eV": {"HSE06": 1.94, "screened hybrid": 2.31, "r²SCAN+rVV10": 1.8, "rev-vdW-DF2": 1.72, "r²SCAN+rVV10 with spin–orbit coupling": 1.8}, "below_the_conduction_band_eV": {"HSE06": 0.7, "screened hybrid": 0.95, "r²SCAN+rVV10": 0.44, "rev-vdW-DF2": 0.36, "r²SCAN+rVV10 with spin–orbit coupling": 0.43}}], "agreement_of_the_methods": "HSE06, r²SCAN+rVV10 and rev-vdW-DF2 agree on the sign of the formation energy from the elements, and span 0.23 eV, or 5% of the largest. HSE06, screened hybrid, r²SCAN+rVV10 and rev-vdW-DF2 agree on its charge at mid-gap. From the vacuum, the 4 functionals' (+1/0) levels span 0.27 eV, or 10% of HSE06's gap. From the vacuum, the 4 functionals' (0/-1) levels span 0.17 eV, or 6% of HSE06's gap. From the vacuum, the 4 functionals' (-1/-2) levels span 0.20 eV, or 8% of HSE06's gap.", "states": [{"charge": 1, "method": "HSE06", "net_spin_μB": 1, "structure": "One Si lies on a site of W, with 6 N at 1.96 (×2) and 1.98 (×4) Å and 6 W at 2.91 Å.", "largest_moments_μB": ["W 0.33", "W 0.33", "W 0.31", "W 0.31", "W -0.30", "W -0.30"], "Bader_charges_e": ["Si +3.03"], "one_electron_levels_in_the_gap_eV": {"HSE06": ["0.84: up, empty, 59% on W, 33% on N, 8% on Si", "0.68: down, empty, 58% on W, 36% on N, 7% on Si", "1.02: down, empty, 60% on W, 31% on N, 8% on Si"], "r²SCAN+rVV10 with spin–orbit coupling": ["0.29: empty", "0.40: empty", "0.56: empty"]}, "charge_correction_eV": 1.08, "nearest_atoms": ["Si 0.00 0.00 0.00", "N 1.36 -0.79 -1.17", "N 1.36 -0.79 1.17", "N 0.00 1.59 1.17", "N 0.00 1.59 -1.17", "N -1.38 -0.79 1.17", "N -1.38 -0.79 -1.17", "W -1.45 2.52 0.00", "W -2.91 0.00 0.00", "W 1.46 -2.52 0.00", "W 2.91 0.00 0.00", "W 1.44 2.53 0.00", "W -1.47 -2.51 0.00"], "next_states_found": [{"higher_by_eV": {"HSE06": 0.06}, "net_spin_μB": 3, "structure": "One Si lies on a site of W, with 6 N at 1.97 Å and 6 W at 2.91 Å."}]}, {"charge": 0, "method": "HSE06", "net_spin_μB": 0, "structure": "One Si lies 0.09 Å sideways from a site of W, with 6 N at 1.93 (×4) and 2.06 (×2) Å and 6 W at 2.82 (×2), 2.90 (×2) and 2.98 (×2) Å.", "largest_moments_μB": ["W -0.32", "W 0.32", "W -0.28", "W 0.28"], "Bader_charges_e": ["Si +3.02"], "one_electron_levels_in_the_gap_eV": {"HSE06": ["0.10: up, filled, 58% on W, 36% on N, 7% on Si", "1.07: up, empty, 60% on W, 32% on N, 8% on Si", "0.10: down, filled, 58% on W, 36% on N, 7% on Si", "1.07: down, empty, 60% on W, 32% on N, 8% on Si"], "r²SCAN+rVV10 with spin–orbit coupling": ["0.20 (×2): filled", "0.49 (×2): empty"]}, "nearest_atoms": ["Si 0.00 0.00 0.00", "N -0.09 1.53 1.18", "N -0.09 1.53 -1.18", "N 1.28 -0.84 1.18", "N 1.28 -0.84 -1.18", "N -1.46 -0.85 -1.17", "N -1.47 -0.85 1.18", "W 2.82 -0.02 0.00", "W 1.40 2.45 0.00", "W -1.52 2.47 0.00", "W 1.38 -2.55 0.00", "W -2.98 -0.05 0.00", "W -1.54 -2.55 0.00"], "next_states_found": [{"higher_by_eV": {"HSE06": 0.06}, "net_spin_μB": 2, "structure": "One Si lies 0.09 Å sideways from a site of W, with 6 N at 1.93 (×4) and 2.05 (×2) Å and 6 W at 2.82 (×2), 2.91 (×2) and 2.99 (×2) Å."}]}, {"charge": -1, "method": "HSE06", "net_spin_μB": 1, "structure": "One Si lies 0.05 Å sideways from a site of W, with 6 N at 1.91 (×2) and 1.99 (×4) Å and 6 W at 2.85 (×2), 2.89 (×2) and 2.94 (×2) Å.", "largest_moments_μB": ["W 0.29", "W 0.29", "W 0.06", "W 0.06"], "Bader_charges_e": ["Si +3.05"], "one_electron_levels_in_the_gap_eV": {"HSE06": ["0.02: up, filled, 58% on W, 38% on N", "0.15: up, filled, 58% on W, 37% on N, 5% on Si", "0.48: up, filled, 60% on W, 32% on N, 8% on Si", "0.26: down, filled, 58% on W, 37% on N, 5% on Si", "0.40: down, filled, 59% on W, 35% on N, 6% on Si", "1.25: down, empty, 60% on W, 32% on N, 8% on Si"], "r²SCAN+rVV10 with spin–orbit coupling": ["0.02: filled", "0.26 (×2): filled", "0.47 (×2): filled", "0.79: empty"]}, "charge_correction_eV": 1.11, "nearest_atoms": ["Si 0.00 0.00 0.00", "N -1.30 -0.75 1.18", "N -1.30 -0.75 -1.18", "N 1.42 -0.76 1.17", "N 1.42 -0.76 -1.17", "N 0.05 1.61 1.17", "N 0.05 1.61 -1.17", "W -2.85 0.05 0.00", "W -1.38 -2.49 0.00", "W 1.47 -2.49 0.00", "W -1.42 2.52 0.00", "W 2.94 0.02 0.00", "W 1.48 2.54 0.00"]}, {"charge": -2, "method": "HSE06", "net_spin_μB": 0, "structure": "One Si lies on a site of W, with 6 N at 1.95 Å and 6 W at 2.89 Å.", "Bader_charges_e": ["Si +3.09"], "one_electron_levels_in_the_gap_eV": {"HSE06": ["0.38 (×2): filled, 58% on W, 37% on N, 5% on Si", "0.78: filled, 61% on W, 31% on N, 8% on Si"], "r²SCAN+rVV10 with spin–orbit coupling": ["0.34 (×2): filled", "0.54 (×2): filled", "0.80 (×2): filled"]}, "charge_correction_eV": 4.45, "nearest_atoms": ["Si 0.00 0.00 0.00", "N 0.00 1.56 1.17", "N 0.00 1.56 -1.17", "N 1.35 -0.78 1.17", "N 1.35 -0.78 -1.17", "N -1.35 -0.78 1.17", "N -1.35 -0.78 -1.17", "W -1.47 2.49 0.00", "W 1.43 -2.52 0.00", "W 2.89 0.02 0.00", "W 1.47 2.49 0.00", "W -2.89 0.02 0.00", "W -1.43 -2.52 0.00"]}], "run_times": ["r²SCAN+rVV10 single point in our DFT code (112 atoms): 21 s on 4 vCPUs (AMD EPYC).", "r²SCAN+rVV10 rough relaxations of the search, up to eight in turn, in our DFT code, 17 runs (112 atoms): 40 to 1,797 s each on 4 vCPUs (AMD EPYC, Intel Xeon).", "relaxations with a learned potential, and not DFT (112 atoms): 8 s on one shared H100.", "relaxations with the learned potential PET-MAD, and not DFT (112 atoms): 459 s on 16 vCPUs (AMD EPYC).", "r²SCAN+rVV10 single point in our DFT code, 6 runs (252 atoms): 49 to 358 s each on 16 vCPUs (AMD EPYC, Intel Xeon, Intel Xeon 6975P-C).", "r²SCAN+rVV10 relaxation in our DFT code, 9 runs (252 atoms): 72 to 521 s each on 16 vCPUs (AMD EPYC, Intel Xeon).", "HSE06 single point in our DFT code (252 atoms): 15 s on one H200.", "HSE06 relaxation in our DFT code, 8 runs (252 atoms): 12 to 82 s each on one H200.", "HSE06 relaxation in our DFT code, 2 runs (252 atoms): 540 to 2,381 s each on 16 vCPUs (Intel Xeon).", "HSE06 search for a lower electronic state in our DFT code, 4 runs (252 atoms): 52 to 61 s each on one H200.", "r²SCAN+rVV10 search for a lower electronic state in our DFT code, 4 runs (252 atoms): 349 to 7,398 s each on 16 vCPUs (AMD EPYC, Intel Xeon).", "screened hybrid single point in our DFT code (252 atoms): 31 s on one H200.", "screened hybrid single point with a search for a lower electronic state in our DFT code (252 atoms): 135 s on one H200.", "rev-vdW-DF2 single point in our DFT code (252 atoms): 57 s on 16 vCPUs (AMD EPYC).", "rev-vdW-DF2 relaxation with a search for a lower electronic state in our DFT code, 4 runs (252 atoms): 65 to 799 s each on 16 vCPUs (AMD EPYC, Intel Xeon, Intel Xeon 6975P-C).", "r²SCAN+rVV10 spin–orbit single point in our DFT code (252 atoms): 18 s on one H200.", "r²SCAN+rVV10 spin–orbit single point with a search for a lower electronic state in our DFT code (252 atoms): 47 s on one H200.", "screened hybrid single point with a search for a lower electronic state in our DFT code, in which at least one calculation stopped for want of memory, 2 runs (252 atoms): 2,248 to 3,292 s each on 16 vCPUs (AMD EPYC 9755, Intel Xeon).", "screened hybrid single point with a search for a lower electronic state in our DFT code, 2 runs (252 atoms): 4,387 to 4,559 s each on 60 vCPUs (AMD EPYC, Intel Xeon).", "r²SCAN+rVV10 spin–orbit single point with a search for a lower electronic state in our DFT code, 3 runs (252 atoms): 286 to 1,047 s each on 32 vCPUs (AMD EPYC, Intel Xeon).", "screened hybrid single point with a search for a lower electronic state in our DFT code (252 atoms): 2,079 s on 16 vCPUs (AMD EPYC)."]}